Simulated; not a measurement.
{"formula": "C17H16OS", "space_group": "P-1", "property": "band gap under pressure", "method": {"name": "r²SCAN+rVV10, from cells of slightly less and more volume with the shape and atoms relaxed, at 0 K", "program": "dft", "known_error": "In our tests of r²SCAN on nine mostly stiff crystals without moments, the gap's dE/d ln V was on average 1.0 eV from the measured one and its dE/dP 7 meV per GPa, though a soft crystal's error per GPa can be many times that."}, "notes": ["Its molecules, chains or layers are only weakly bound to one another, so the modulus, and any slope per GPa, is rough.", "The remaining notes are on the crystal's structure and ground state.", "In a crystal of molecules, the gap in r²SCAN+rVV10 was typically 35 to 45% narrower than by G₀W₀ in our tests."], "caution": "Some of these results are doubtful; see the notes after them.", "values": {"gap_slope_with_pressure_meV_per_GPa": -58.5, "gap_slope_with_log_volume_eV": 0.68, "least_direct_gap_slope_with_log_volume_eV": 0.78, "hydrostatic_bulk_modulus_GPa": 11.6}, "structure": {"cell": {"a": 5.704, "b": 9.487, "c": 12.901, "alpha": 101.99, "beta": 94.59, "gamma": 105.69}, "sites": [["C", "2i", -0.0062, 0.4865, 0.3204], ["C", "2i", -0.0058, 0.9057, 0.7532], ["C", "2i", 0.0006, 0.2679, 0.9771], ["C", "2i", 0.0411, 0.3879, 0.0657], ["C", "2i", 0.053, 0.1106, 0.663], ["C", "2i", 0.0605, 0.6095, 0.4218], ["C", "2i", 0.0937, 0.4648, 0.7787], ["C", "2i", 0.1231, 0.3063, 0.5487], ["C", "2i", 0.1497, 0.5932, 0.8769], ["C", "2i", 0.1443, 0.0349, 0.7314], ["C", "2i", 0.1949, 0.945, 0.3815], ["C", "2i", 0.2327, 0.8346, 0.056], ["C", "2i", 0.2275, 0.2464, 0.6378], ["C", "2i", 0.2522, 0.1499, 0.2931], ["C", "2i", 0.3465, 0.0743, 0.3595], ["C", "2i", 0.383, 0.6964, 0.9106], ["C", "2i", 0.4244, 0.8158, 0.9998], ["H", "2i", 0.0529, 0.6292, 0.2086], ["H", "2i", 0.0394, 0.2148, 0.4779], ["H", "2i", 0.0695, 0.8482, 0.8059], ["H", "2i", 0.1541, 0.6069, 0.6667], ["H", "2i", 0.1552, 0.4477, 0.3072], ["H", "2i", 0.1503, 0.2568, 0.9323], ["H", "2i", 0.2213, 0.4704, 0.0889], ["H", "2i", 0.2641, 0.9279, 0.1254], ["H", "2i", 0.278, 0.3859, 0.5265], ["H", "2i", 0.2709, 0.8902, 0.4358], ["H", "2i", 0.3362, 0.0783, 0.7674], ["H", "2i", 0.3699, 0.2527, 0.2789], ["H", "2i", 0.3895, 0.2154, 0.6129], ["H", "2i", 0.3929, 0.1053, 0.9752], ["H", "2i", 0.5349, 0.6832, 0.8681], ["H", "2i", 0.5375, 0.1186, 0.396], ["O", "2i", 0.254, 0.6359, 0.4803], ["S", "2i", 0.3616, 0.3984, 0.7581]], "relaxed_in": "r²SCAN+rVV10", "starting_structure": "a measured one from the Crystallography Open Database"}, "ground_state": {"method": "r²SCAN+rVV10", "program": "dft", "energy_above_hull_meV_per_atom": 154, "band_gap_eV": 3.47, "magnetic_order": "none"}, "notes_on_the_results": {"notes": ["With 2% less and more volume (steps of 0.02 in ln V), and the shape and atoms relaxed, the pressure changes by +0.25 and −0.21 GPa, which is a bulk modulus of 11.6 GPa. Each 1% of volume changes a by 0.54%, b by 0.27% and c by 0.28%, and the angles too.", "The r²SCAN+rVV10 gap changes by −14 meV when squeezed and by +13 meV when stretched, so dE/d ln V is 0.68 eV and dE/dP is −58.5 meV per GPa.", "The least direct gap changes by −16 meV when squeezed and by +15 meV when stretched, so its dE/d ln V is 0.78 eV and its dE/dP is −67.0 meV per GPa.", "A slope of under 1 eV in the volume is within the method's error, so even its sign is unsure.", "The remaining notes are on the crystal's structure and ground state.", "Its volume ends 7% smaller than in the measured structure from which it began. The calculation leaves out thermal and zero-point expansion."]}, "run_times": {"this_property": ["r²SCAN+rVV10 relaxation in a fixed cell, 11 runs (70 atoms, 80 k-points): from 28 s (4 steps) to 4.0 min (9 steps) on 16 vCPUs, summing to 19 min.", "r²SCAN+rVV10 single point with band energies, 3 runs (70 atoms, 16 k-points, bands at 42 k-points): 9 to 49 s each on 16 vCPUs, summing to 93 s.", "Together these used 5.4 vCPU-hours."]}}